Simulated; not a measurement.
{"material": "amorphous SiO₂/largely crystalline HfO₂ with an oxide layer of 75% Sc and 25% Al", "family": "dipole layers between amorphous silica and largely crystalline hafnia", "design": {"dopant": "Sc", "codopant": "Al", "share": 25}, "added_cations_1e14_per_cm2": {"Al": 1.81, "Sc": 5.44}, "method": "Learned potentials made this structure. NEP89 quenched the two films, and PET-MAD relaxed them, and then, with every mass set to 25 u, melted the middle of the stack at 5000 K, held it at 3200 K for 4.5 ps, cooled it to 1400 K in 9 ps and then to 100 K, and relaxed it. r²SCAN at 500 eV (PAW, Γ point, dipole correction) then relaxed it for up to 12 steps, towards 0.12 eV/Å. Atoms tagged 0 stayed where the potentials put them, and those tagged 2 moved as one body. The undoped stacks' and crystalline oxides' values were calculated beforehand in the DFT code, with the same PAW files. A threshold shift is the vacuum step of a blank, which is the same stack with a layer of HfO₂, less this stack's.", "check_against_measurements": "This method missed its check: for six elements, differences between mean shifts were 0.32 V off, where 0.25 was allowed and predicting no change gives 0.44. That supports a large change's direction, and not its size. The other quantities are unchecked. Measured with Al alone, in other stacks: +40 mV for each 10¹⁴/cm² (Suarez-Segovia et al., IEEE Electron Device Letters), and +0.12 V for 0.56 nm of its oxide (Zheng et al., IEEE Transactions on Electron Devices, 2022). Measured with Sc alone, in other stacks: −0.05 V for a whole film of its oxide, with fixed charge taken out (Adachi et al., ECS Transactions 11(4), 157, 2007).", "limits": "There is no silicon channel, gate metal or fixed charge, and the layer was put at the interface by hand. The potentials have no explicit long-range electrostatics. PET-MAD's energies favour large dipoles more than r²SCAN's do, so it probably exaggerates differences between layers. The slab's free faces can set its gap. The melt's height is fixed by an assumed volume for each oxide, which the added thickness mostly repeats.", "note": "This is one small glass. Its step scatters from glass to glass by 0.6 to 1.2 V, depending on the layer, so only the mean of many is a prediction. A state's shares are as the DFT code divides it among the atoms, and another division would give other shares.", "zero_of_the_shifts": "The blank only adds HfO₂ to HfO₂, which should shift nothing, yet its vacuum step lies 0.26 ± 0.05 V from that of the stack with no layer, for an unknown cause. So the zero of these shifts is unsure by about that much, and those from the blank were mostly more negative than the measured ones. This layer's mean shift is negative from the blank and positive from the stack with no layer, so the calculation doesn't show which way it moves a threshold.", "threshold_shift_of_all_cells_V": {"mean": -0.063, "standard_error": 0.067, "cells": 127, "mean_from_the_stack_with_no_layer": 0.198}, "r2SCAN": {"vacuum_step_hafnia_less_silica_eV": -1.794, "slab_gap_eV": 4.051, "highest_filled_state_shares": {"O": 0.93, "Si": 0.02, "Hf": 0.0, "Sc": 0.05, "Al": 0.0}, "lowest_empty_state_shares": {"O": 0.23, "Si": 0.01, "Hf": 0.1, "Sc": 0.67, "Al": 0.0}, "threshold_shift_V": 0.294, "largest_force_left_eV_per_angstrom": 0.259, "dopants": {"Al": {"effective_coordination_number": 4.49, "oxygen_bond_angstrom": 1.833, "share_of_its_oxygens_on_Si": 0.62, "share_of_its_oxygens_on_Hf": 0.38}, "Sc": {"effective_coordination_number": 4.68, "oxygen_bond_angstrom": 2.065, "share_of_its_oxygens_on_Si": 0.36, "share_of_its_oxygens_on_Hf": 0.55}}, "Si_O_Si_bridges": 42, "oxygens_on_one_Si": 12, "O_O_bonds": 0}, "structure_from_the_learned_potentials": {"cell_angstrom": [10.5, 10.5, 29.0], "elements": "O Si O O O O Si O O O Si O O O Si O O Si O Si O Si O O O Si O Si Si O Si Si O O O O Si O O O O O Si O O O O O Si Si Si Si O O O O O O O O Si O O Si Si Si O O Si O Si O O Hf O Hf Hf Hf Hf O Hf O Hf Hf O O Hf O Hf O Hf O Hf O O Hf O O O Hf O Hf O O O O O O O O O O Hf O O O O O O O O O O O Hf Hf Hf O Hf O O Hf O O O O Hf O Hf O Hf O O O O Sc O Sc O Al Sc Al O O O O O Sc O O O Sc O Sc", "tags": "01010000100110100100010101110100001000111101111011010101101111101001001111221122122112121211222211111221222112212122211112221221111212111222212111111111111111111111", "positions_angstrom": [[2.121, 7.28, 5.445], [5.954, 8.458, 10.18], [10.264, 1.556, 8.18], [4.322, 4.438, 13.558], [2.691, 8.242, 7.935], [8.355, 8.876, 7.0], [4.831, 10.38, 6.329], [0.05, 10.174, 6.22], [5.502, 2.154, 12.571], [6.27, 8.581, 8.568], [0.687, 0.964, 6.957], [10.26, 0.114, 13.794], [1.517, 2.471, 9.98], [10.127, 7.461, 5.816], [0.656, 7.042, 11.564], [0.096, 8.623, 8.232], [5.405, 4.219, 6.595], [6.117, 5.419, 10.216], [1.073, 3.748, 7.785], [0.381, 2.865, 8.94], [3.674, 9.359, 5.751], [8.341, 4.358, 13.958], [3.021, 3.514, 5.922], [1.444, 0.663, 11.869], [0.8, 4.905, 5.462], [7.726, 7.359, 14.015], [6.838, 4.292, 14.595], [6.21, 0.988, 13.403], [0.868, 6.426, 6.029], [7.644, 4.906, 10.063], [1.425, 3.586, 6.21], [3.498, 0.993, 8.552], [4.831, 1.484, 5.855], [4.603, 10.494, 7.922], [7.052, 9.505, 10.761], [6.742, 6.724, 6.838], [9.913, 8.779, 6.77], [4.023, 2.496, 8.154], [4.552, 8.762, 10.914], [3.144, 2.793, 11.92], [9.504, 10.23, 11.326], [8.611, 4.095, 12.348], [6.857, 8.356, 7.082], [5.27, 4.399, 11.156], [1.378, 6.297, 12.843], [9.853, 3.726, 9.878], [6.292, 6.941, 10.736], [1.055, 6.288, 7.648], [4.571, 3.474, 12.304], [9.029, 4.713, 10.884], [1.317, 7.613, 8.538], [0.29, 10.135, 12.32], [0.813, 2.128, 5.807], [8.663, 6.007, 14.101], [2.126, 0.716, 7.699], [5.621, 9.964, 13.625], [3.423, 0.811, 10.141], [6.137, 9.443, 6.086], [7.661, 0.642, 12.77], [1.43, 7.236, 10.123], [2.385, 1.673, 11.051], [9.231, 3.192, 14.734], [1.825, 5.26, 15.31], [5.452, 5.758, 7.209], [8.076, 9.793, 11.939], [3.242, 7.932, 6.417], [4.287, 6.706, 6.602], [0.6, 8.545, 12.19], [4.372, 2.923, 6.611], [5.309, 5.519, 8.815], [1.916, 6.604, 14.374], [9.856, 6.114, 11.173], [6.268, 6.905, 17.878], [7.977, 5.758, 18.245], [2.687, 3.405, 21.534], [4.437, 4.82, 22.019], [4.548, 5.824, 18.16], [9.719, 3.142, 19.391], [4.436, 10.067, 22.033], [6.191, 5.932, 21.739], [6.222, 8.406, 19.398], [9.686, 3.402, 21.538], [0.936, 4.817, 22.019], [2.726, 8.328, 19.416], [4.509, 7.263, 19.644], [2.686, 0.68, 21.737], [9.73, 8.348, 19.502], [4.436, 8.693, 23.505], [0.967, 0.5, 18.236], [7.933, 3.444, 23.492], [8.004, 0.528, 18.183], [7.972, 8.18, 15.42], [9.688, 2.151, 23.121], [2.686, 8.654, 21.549], [4.433, 3.448, 23.49], [0.938, 10.065, 22.033], [7.992, 2.016, 19.616], [8.019, 7.226, 19.643], [0.894, 2.023, 19.683], [0.97, 5.747, 18.175], [8.345, 0.195, 16.068], [7.939, 4.817, 22.023], [0.936, 6.252, 23.55], [7.972, 9.794, 19.886], [4.437, 1.008, 23.55], [6.184, 3.407, 21.535], [6.184, 8.655, 21.55], [0.974, 4.558, 19.825], [0.908, 9.759, 19.924], [0.937, 1.007, 23.551], [0.94, 3.446, 23.49], [2.743, 6.811, 17.93], [2.687, 7.398, 23.129], [9.692, 4.553, 17.918], [7.942, 6.251, 23.553], [9.686, 0.674, 21.742], [6.189, 0.68, 21.739], [0.911, 7.197, 19.614], [4.544, 5.357, 16.098], [9.739, 1.747, 17.695], [2.56, 4.303, 17.744], [9.688, 5.93, 21.735], [9.685, 8.651, 21.548], [4.437, 6.253, 23.549], [6.203, 3.063, 19.412], [7.935, 10.065, 22.035], [6.187, 2.155, 23.12], [9.718, 9.608, 17.939], [2.73, 3.03, 19.403], [6.279, 1.709, 17.716], [4.452, 4.539, 19.758], [2.688, 2.156, 23.119], [4.454, 9.748, 19.748], [2.686, 5.932, 21.734], [6.491, 9.632, 17.801], [0.83, 0.271, 16.125], [9.753, 1.312, 15.297], [7.937, 1.006, 23.555], [9.688, 7.398, 23.129], [0.937, 8.693, 23.505], [6.189, 7.4, 23.13], [4.42, 10.041, 16.225], [7.932, 8.692, 23.506], [8.18, 8.424, 12.86], [2.392, 9.486, 17.84], [6.318, 9.896, 15.685], [1.122, 7.817, 15.24], [4.405, 0.498, 18.065], [6.124, 7.048, 13.91], [4.95, 5.825, 14.411], [9.824, 8.554, 16.144], [3.097, 4.236, 15.991], [3.522, 7.008, 14.16], [6.388, 1.411, 14.956], [4.503, 2.02, 19.613], [9.736, 7.042, 17.605], [3.995, 2.772, 15.9], [4.235, 8.676, 12.886], [6.373, 4.352, 17.815], [2.661, 1.548, 17.997], [2.826, 9.647, 13.708], [5.873, 3.092, 16.003], [7.943, 4.562, 19.875], [2.52, 9.604, 15.575]]}, "structure_after_r2SCAN": {"cell_angstrom": [10.5, 10.5, 29.0], "elements": "O Si O O O O Si O O O Si O O O Si O O Si O Si O Si O O O Si O Si Si O Si Si O O O O Si O O O O O Si O O O O O Si Si Si Si O O O O O O O O Si O O Si Si Si O O Si O Si O O Hf O Hf Hf Hf Hf O Hf O Hf Hf O O Hf O Hf O Hf O Hf O O Hf O O O Hf O Hf O O O O O O O O O O Hf O O O O O O O O O O O Hf Hf Hf O Hf O O Hf O O O O Hf O Hf O Hf O O O O Sc O Sc O Al Sc Al O O O O O Sc O O O Sc O Sc", "tags": "01010000100110100100010101110100001000111101111011010101101111101001001111221122122112121211222211111221222112212122211112221221111212111222212111111111111111111111", "positions_angstrom": [[2.121, 7.28, 5.445], [6.142, 8.611, 10.149], [10.264, 1.556, 8.18], [4.396, 4.422, 13.63], [2.691, 8.242, 7.935], [8.355, 8.876, 7.0], [4.831, 10.38, 6.329], [0.05, 10.174, 6.22], [5.584, 2.219, 12.444], [6.27, 8.581, 8.568], [0.687, 0.964, 6.957], [10.451, -0.053, 13.862], [1.395, 2.477, 10.1], [10.127, 7.461, 5.816], [0.838, 7.07, 11.538], [0.096, 8.623, 8.232], [5.405, 4.219, 6.595], [6.134, 5.557, 10.21], [1.073, 3.748, 7.785], [0.381, 2.865, 8.94], [3.674, 9.359, 5.751], [8.589, 4.571, 13.718], [3.021, 3.514, 5.922], [1.645, 0.802, 12.11], [0.8, 4.905, 5.462], [8.05, 7.567, 13.78], [7.009, 4.574, 14.163], [6.548, 1.13, 13.12], [0.868, 6.426, 6.029], [7.694, 5.168, 10.038], [1.425, 3.586, 6.21], [3.498, 0.993, 8.552], [4.831, 1.484, 5.855], [4.603, 10.494, 7.922], [7.493, 9.462, 10.45], [6.742, 6.724, 6.838], [9.913, 8.779, 6.77], [4.023, 2.496, 8.154], [4.874, 9.221, 10.888], [3.216, 2.942, 11.837], [9.899, 10.354, 11.219], [8.829, 4.165, 12.171], [6.857, 8.356, 7.082], [5.366, 4.577, 11.259], [1.59, 6.294, 12.772], [9.819, 3.835, 9.701], [6.169, 7.073, 10.778], [1.055, 6.288, 7.648], [4.647, 3.534, 12.288], [9.129, 4.862, 10.732], [1.317, 7.613, 8.538], [0.539, 10.146, 12.36], [0.813, 2.128, 5.807], [8.958, 6.192, 13.881], [2.126, 0.716, 7.699], [6.099, 10.089, 13.45], [3.384, 0.869, 10.137], [6.137, 9.443, 6.086], [7.876, 0.866, 12.241], [1.579, 7.259, 10.096], [2.423, 1.758, 11.081], [9.419, 3.458, 14.605], [2.263, 5.476, 15.28], [5.452, 5.758, 7.209], [8.404, 9.939, 11.652], [3.242, 7.932, 6.417], [4.287, 6.706, 6.602], [0.836, 8.565, 12.182], [4.372, 2.923, 6.611], [5.309, 5.519, 8.815], [2.313, 6.744, 14.2], [10.001, 6.214, 11.092], [6.887, 7.143, 17.513], [8.625, 6.036, 17.847], [3.35, 3.63, 21.136], [5.101, 5.044, 21.622], [5.181, 6.047, 17.806], [10.355, 3.434, 19.006], [5.1, 10.291, 21.636], [6.855, 6.156, 21.342], [6.834, 8.602, 19.039], [10.349, 3.626, 21.14], [1.6, 5.041, 21.622], [3.32, 8.549, 19.002], [5.127, 7.498, 19.282], [3.35, 0.904, 21.34], [10.377, 8.57, 19.079], [5.099, 8.917, 23.107], [1.565, 0.752, 17.864], [8.596, 3.669, 23.095], [8.617, 0.754, 17.898], [8.345, 8.402, 15.153], [10.351, 2.375, 22.724], [3.35, 8.878, 21.152], [5.097, 3.672, 23.093], [1.601, 10.29, 21.636], [8.651, 2.263, 19.288], [8.653, 7.464, 19.274], [1.481, 2.258, 19.286], [1.632, 5.948, 17.662], [8.855, 0.418, 15.824], [8.602, 5.042, 21.625], [1.6, 6.476, 23.153], [8.644, 10.007, 19.52], [5.101, 1.233, 23.152], [6.848, 3.632, 21.138], [6.848, 8.879, 21.152], [1.614, 4.791, 19.41], [1.542, 9.983, 19.544], [1.601, 1.232, 23.154], [1.603, 3.67, 23.093], [3.408, 7.03, 17.548], [3.351, 7.623, 22.731], [10.329, 4.8, 17.504], [8.606, 6.476, 23.156], [10.35, 0.899, 21.344], [6.852, 0.904, 21.342], [1.528, 7.408, 19.138], [5.086, 5.54, 15.807], [10.29, 2.021, 17.288], [3.187, 4.469, 17.407], [10.352, 6.154, 21.338], [10.349, 8.875, 21.151], [5.1, 6.477, 23.151], [6.877, 3.334, 19.043], [8.599, 10.289, 21.638], [6.851, 2.38, 22.723], [10.361, 9.872, 17.522], [3.362, 3.239, 19.042], [6.95, 1.953, 17.389], [5.124, 4.774, 19.394], [3.351, 2.38, 22.721], [5.054, 9.978, 19.373], [3.349, 6.156, 21.337], [7.062, 9.901, 17.516], [1.518, 0.868, 15.732], [10.217, 1.622, 15.153], [8.601, 1.23, 23.157], [10.352, 7.622, 22.731], [1.601, 8.917, 23.107], [6.852, 7.625, 22.733], [4.989, 10.313, 15.967], [8.596, 8.916, 23.109], [8.495, 8.6, 12.615], [2.811, 9.624, 17.405], [6.887, 10.115, 15.415], [1.585, 8.014, 14.99], [5.138, 0.794, 17.772], [6.458, 7.236, 13.666], [5.431, 5.856, 14.107], [10.289, 8.826, 15.691], [3.705, 4.375, 15.613], [3.904, 7.006, 13.825], [6.955, 1.615, 14.608], [5.189, 2.286, 19.273], [10.266, 7.303, 17.186], [4.626, 2.897, 15.813], [4.722, 8.716, 12.78], [7.046, 4.589, 17.414], [3.321, 1.665, 17.767], [3.316, 9.719, 13.504], [6.467, 3.259, 15.739], [8.608, 4.814, 19.48], [3.087, 9.998, 15.341]]}, "run_times": ["melt and quench of 2 cells with the learned potential PET-MAD, 64 runs (164 atoms): 2,057 to 5,938 s each on 4 vCPUs (AMD EPYC, Intel Xeon).", "r²SCAN relaxation, 128 runs (164 atoms): 103 to 852 s each on 16 vCPUs (AMD EPYC, Intel Xeon).", "HSE06 single point, 4 runs (164 atoms): 403 to 654 s each on 16 vCPUs (AMD EPYC)."]}